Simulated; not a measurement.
{"formula": "CaUSbO2", "space_group": "I4mm", "property": "relaxed structure and formation energy", "method": {"name": "r²SCAN", "program": "dft", "known_error": "On compounds of Pa to Cm in our tests, with or without rVV10, it missed over 50 measured formation enthalpies by 0.07 to 0.08 eV per atom and 147 volumes by 2.2% on average. Its competing phases and elements may have used any of our builds. Put on one zero, their energies agreed within 0.13 meV per atom in nine of ten, but about one magnetic run in fifty ended in another state."}, "notes": ["A learned potential took the relaxation's first steps, and DFT finished it. No distortion of lower symmetry was looked for, except any that an order of spins or orbitals brings, so the crystal may be unstable against one.", "The values with spin–orbit coupling rest on a further run, with no atom moved and the spins started along c. All the others leave it out. With Pa to Cm we haven't tested the coupling's effect on the formation energy against measurement, and it can differ much between functionals and between programs.", "The hull is built from a list of measured and predicted phases of these elements, in the same method. Most of those were relaxed by a learned potential and then loosely by DFT, which in a few left the potential's cell as it was.", "In our tests the cohesive energies of Th to Cm missed by up to 1 eV per atom.", "The states at the Fermi level are averaged over about 0.1 eV.", "Our list of phases has no other structure of this formula, so none was compared.", "A partly filled 5f shell has several states in r²SCAN, and a calculation can end in one that is up to 0.1 eV per atom above the lowest, with another gap and another ranking of the magnetic orders. In our tests, r²SCAN's volumes for metals with moments on uranium ran from 4% too small to 7% too large.", "The moments on uranium are the spins alone, without the orbital moment, which opposes the spin and is usually as large or larger. The real moments on uranium, and their order, may be quite different, and in many such metals they vanish.", "Uranium has no stable isotope, so this crystal is radioactive.", "Without a U, r²SCAN can turn an insulating oxide or halide with moments into a metal.", "r²SCAN can give a metal moments that are too large, or that the real one lacks, and can choose the wrong order."], "caution": "Some of these results are doubtful; see the notes after them.", "structure": {"cell": {"a": 3.884, "c": 13.111}, "sites": [["Ca", "2a", 0, 0, 0], ["U", "2a", 0, 0, 0.322], ["Sb", "2a", 0, 0, 0.6606], ["O", "4b", 0, 0.5, 0.3986]], "relaxed_in": "r²SCAN", "before_relaxation": {"source": "a calculated one from the Alexandria database", "space_group": "I4mm", "cell": {"a": 3.867, "c": 13.006}, "sites": [["Ca", "2a", 0, 0, 0], ["U", "2a", 0, 0, 0.3169], ["Sb", "2a", 0, 0, 0.6616], ["O", "4b", 0, 0.5, 0.3957]]}}, "values": {"formation_energy_eV_per_atom": -2.623, "energy_above_hull_meV_per_atom": 31, "cohesive_energy_eV_per_atom": 5.78, "band_gap_eV": 0.0, "states_at_fermi_level_per_eV_per_atom": 0.3, "unenhanced_sommerfeld_coefficient_mJ_per_K2_per_mol_of_atoms": 0.7, "density_g_per_cm3": 7.25, "volume_Å3_per_atom": 19.78, "magnetic_order": "antiferromagnetic", "kind_of_order_is_decided_in_this_method": false, "net_moment_μB_per_formula_unit": 0.0, "formation_energy_with_spin_orbit_eV_per_atom": -2.644, "band_gap_with_spin_orbit_eV": 0.0, "states_at_fermi_level_with_spin_orbit_per_eV_per_atom": 0.37, "dimensions_of_bonding": 3, "is_polar": true, "nearest_neighbours_Å": {"U–O": 2.19, "Ca–O": 2.35, "Ca–Sb": 3.46}, "neighbours": {"Ca": "4 O at 2.35 Å and 4 Sb at 3.46 Å", "U": "4 O at 2.19 Å and 4 Sb at 3.47 Å", "Sb": "4 Ca at 3.46 Å and 4 U at 3.47 Å", "O": "2 U at 2.19 Å and 2 Ca at 2.35 Å"}, "shortest_distances_of_other_pairs_Å": {"Ca–U": 3.6, "Ca–Ca": 3.88, "U–U": 3.88, "Sb–Sb": 3.88}, "lowest_mixture_of_other_formulas": [{"formula": "UO2", "space_group": "Cmce", "share_of_atoms": 0.6, "formation_energy_eV_per_atom": -3.691, "structure_is_from": "our own calculations"}, {"formula": "CaSb", "space_group": "P-62m", "share_of_atoms": 0.4, "formation_energy_eV_per_atom": -1.098, "structure_is_by_analogy": true}], "energy_above_that_mixture_meV_per_atom": 31}, "notes_on_the_results": {"notes": ["Through its 4 O, Ca shares edges with 4 U, and corners with 4 Ca (Ca–O–Ca 111°). Through its 4 O, U shares edges with 4 Ca, and corners with 4 U (U–O–U 125°). That count leaves out Sb.", "The formation energy is relative to fcc Ca, α-U, rhombohedral Sb and O₂ molecules.", "The magnetic order is undecided, since the lowest states are too close to rank with confidence.", "In its magnetic order, a distortion shifts atoms by up to 0.02 Å, which is averaged out in the structure that is given.", "It has no gap, as the valence and conduction bands overlap, by at least 0.58 eV. DFT can miss strong correlation in the 5f bands of uranium, so the real states at the Fermi level may be quite different.", "With spin–orbit coupling it has no gap, as the valence and conduction bands overlap by at least 0.43 eV. Without it there is none, as they overlap by at least 0.58 eV. The two overlaps come from different k-points, so a change in them needn't all be the coupling's."]}, "run_times": {"relaxation_and_ground_state": ["The learned potential PET-OMat, first guess at the structure, which DFT may not use (5 atoms): 7 s on 4 vCPUs (AMD EPYC).", "r²SCAN single point, 14 runs: from 9 s (5 atoms, 512 k-points, light settings) to 65 s (5 atoms, 1,600 k-points, spin-polarised) on 4 vCPUs (Intel Xeon), summing to 5.4 min.", "r²SCAN single point, 5 runs (spin-polarised): from 26 s (10 atoms, 288 k-points, light settings) to 2.5 min (10 atoms, 800 k-points) on 16 vCPUs (Intel Xeon), summing to 7.8 min.", "r²SCAN relaxation (5 atoms, 400 k-points, spin-polarised, 8 steps): 4.0 min on 4 vCPUs (Intel Xeon).", "r²SCAN relaxation, 4 runs (spin-polarised): from 3.7 min (10 atoms, 200 k-points, 5 steps) to 15 min (20 atoms, 400 k-points, 4 steps) on 16 vCPUs (Intel Xeon), summing to 37 min.", "r²SCAN relaxation, 2 runs (20 atoms, spin-polarised): 68 min (120 k-points, 13 steps) and 72 min (400 k-points, 5 steps) on 32 vCPUs (Intel Xeon).", "r²SCAN relaxation, with its SCF unconverged, 2 runs (20 atoms, spin-polarised): 9.3 min (120 k-points) and 23 min (400 k-points) on 16 vCPUs (Intel Xeon).", "r²SCAN single point with band energies, 2 runs (20 atoms, 400 k-points, spin-polarised): 2.0 min (bands at 20 k-points) and 5.6 min (bands at 183 k-points) on 16 vCPUs (Intel Xeon).", "r²SCAN single point with density of states (20 atoms, 54 k-points, 432-point k-mesh for the density of states, spin-polarised): 88 s on 16 vCPUs (Intel Xeon).", "r²SCAN+SOC single point with density of states (20 atoms, 54 k-points, 432-point k-mesh for the density of states): 5.9 min on 16 vCPUs (Intel Xeon).", "r²SCAN+SOC single point with band energies (20 atoms, 54 k-points, bands at 14 k-points): 72 s on 16 vCPUs (Intel Xeon).", "Together these used 101 vCPU-hours."]}}